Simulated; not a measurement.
{"material": "amorphous SiO₂/largely crystalline HfO₂ with an oxide layer of 75% Ba and 25% W", "family": "dipole layers between amorphous silica and largely crystalline hafnia", "design": {"dopant": "W", "codopant": "Ba", "share": 75}, "added_cations_1e14_per_cm2": {"Ba": 5.44, "W": 1.81}, "method": "Learned potentials made this structure. NEP89 quenched the two films, and PET-MAD relaxed them, and then, with every mass set to 25 u, melted the middle of the stack at 5000 K, held it at 3200 K for 4.5 ps, cooled it to 1400 K in 9 ps and then to 100 K, and relaxed it. r²SCAN at 500 eV (PAW, Γ point, dipole correction) then relaxed it for up to 12 steps, towards 0.12 eV/Å. Atoms tagged 0 stayed where the potentials put them, and those tagged 2 moved as one body. The undoped stacks' and crystalline oxides' values were calculated beforehand in the DFT code, with the same PAW files. A threshold shift is the vacuum step of a blank, which is the same stack with a layer of HfO₂, less this stack's.", "check_against_measurements": "This method missed its check: for six elements, differences between mean shifts were 0.32 V off, where 0.25 was allowed and predicting no change gives 0.44. That supports a large change's direction, and not its size. The other quantities are unchecked. No measured shift was compared for Ba. No measured shift was compared for W.", "limits": "There is no silicon channel, gate metal or fixed charge, and the layer was put at the interface by hand. The potentials have no explicit long-range electrostatics. PET-MAD's energies favour large dipoles more than r²SCAN's do, so it probably exaggerates differences between layers. The slab's free faces can set its gap. The melt's height is fixed by an assumed volume for each oxide, which the added thickness mostly repeats.", "note": "This is one small glass. Its step scatters from glass to glass by 0.6 to 1.2 V, depending on the layer, so only the mean of many is a prediction. A state's shares are as the DFT code divides it among the atoms, and another division would give other shares.", "zero_of_the_shifts": "The blank only adds HfO₂ to HfO₂, which should shift nothing, yet its vacuum step lies 0.26 ± 0.05 V from that of the stack with no layer, for an unknown cause. So the zero of these shifts is unsure by about that much, and those from the blank were mostly more negative than the measured ones.", "threshold_shift_of_all_cells_V": {"mean": -1.109, "standard_error": 0.077, "cells": 126, "mean_from_the_stack_with_no_layer": -0.844}, "r2SCAN": {"vacuum_step_hafnia_less_silica_eV": 0.228, "slab_gap_eV": 3.245, "highest_filled_state_shares": {"O": 0.95, "Si": 0.0, "Hf": 0.05, "Ba": 0.0, "W": 0.0}, "lowest_empty_state_shares": {"O": 0.42, "Si": 0.01, "Hf": 0.01, "Ba": 0.01, "W": 0.54}, "threshold_shift_V": -1.908, "largest_force_left_eV_per_angstrom": 0.103, "dopants": {"Ba": {"effective_coordination_number": 5.51, "oxygen_bond_angstrom": 2.687, "share_of_its_oxygens_on_Si": 0.5, "share_of_its_oxygens_on_Hf": 0.43}, "W": {"effective_coordination_number": 4.13, "oxygen_bond_angstrom": 1.813, "share_of_its_oxygens_on_Si": 0.22, "share_of_its_oxygens_on_Hf": 0.33}}, "Si_O_Si_bridges": 44, "oxygens_on_one_Si": 8, "O_O_bonds": 0}, "structure_from_the_learned_potentials": {"cell_angstrom": [10.5, 10.5, 30.0], "elements": "O O Si O O Si O Si Si O O O Si O O O O O O O O O O Si O O O O O Si Si O Si Si O O O O Si O O O O Si Si O Si Si Si O O Si Si O Si O O O Si O O O Si O Si O O Si O O O Si O O Hf O O O Hf O Hf O O O O O O Hf O O Hf O O O O O Hf O Hf O Hf O Hf O Hf Hf O Hf Hf Hf O Hf O O Hf O O Hf O Hf O Hf O O O O O O O O Hf Hf O Hf O O O O Hf O Hf O O O Ba Ba Ba O O O Ba W W Ba O O O O Ba O O O O O", "tags": "10111001000001111011110001100110010111100010001010000010110100100001101012122121121112211211112112221122221222212121212211221221111211122221121211111111111111111111", "positions_angstrom": [[7.095, 7.428, 11.539], [4.267, 9.809, 8.784], [1.355, 0.546, 11.768], [7.814, 3.398, 13.963], [10.338, 0.775, 11.184], [1.011, 0.326, 6.737], [6.202, 9.382, 6.864], [8.806, 0.676, 11.748], [4.406, 6.244, 7.206], [1.91, 1.123, 5.636], [3.037, 5.492, 7.596], [6.726, 3.792, 5.176], [10.164, 8.204, 6.624], [0.856, 6.198, 10.164], [8.973, 4.251, 10.893], [1.378, 9.844, 12.844], [5.292, 0.248, 13.086], [7.624, 4.59, 7.594], [2.483, 8.322, 9.89], [4.466, 9.753, 15.728], [1.901, 1.863, 12.536], [2.362, 0.319, 10.516], [8.337, 10.475, 7.854], [10.288, 6.881, 9.166], [7.386, 8.302, 8.903], [1.903, 3.908, 9.358], [8.2, 9.759, 11.176], [5.408, 3.419, 7.458], [9.9, 5.67, 8.16], [1.484, 8.334, 13.53], [5.704, 7.112, 12.345], [10.489, 1.35, 7.442], [3.357, 1.663, 6.162], [1.861, 4.99, 10.545], [8.288, 2.269, 6.523], [10.383, 3.228, 13.654], [3.265, 5.807, 10.64], [1.513, 4.389, 12.015], [7.943, 8.31, 10.451], [9.252, 4.658, 5.672], [2.946, 2.609, 7.443], [0.332, 9.541, 6.011], [7.184, 10.087, 15.177], [2.288, 4.052, 7.772], [7.985, 3.82, 6.204], [8.599, 2.178, 9.158], [8.064, 3.122, 10.333], [4.647, 9.438, 7.243], [2.72, 9.825, 9.294], [0.233, 6.815, 5.989], [1.908, 10.267, 7.961], [6.268, 4.406, 8.447], [8.918, 1.454, 7.761], [4.84, 5.424, 5.84], [1.45, 3.262, 13.226], [10.433, 8.205, 8.238], [2.196, 7.375, 12.402], [6.557, 3.734, 9.893], [7.622, 9.087, 7.518], [9.281, 7.403, 10.352], [4.16, 0.255, 6.39], [5.475, 5.844, 8.414], [9.04, 2.418, 14.234], [4.175, 7.852, 6.996], [10.364, 5.351, 6.628], [8.543, 8.26, 6.465], [1.026, 4.237, 6.771], [3.104, 7.376, 11.062], [4.59, 7.878, 11.447], [4.233, 2.712, 5.246], [7.743, 1.874, 11.389], [5.255, 3.833, 5.861], [8.008, 7.845, 21.047], [6.623, 0.799, 24.763], [6.973, 2.6, 20.67], [6.626, 4.299, 24.773], [1.372, 0.797, 24.764], [8.006, 0.769, 21.074], [2.668, 9.54, 24.395], [8.169, 2.178, 18.936], [6.947, 6.026, 20.593], [9.394, 2.547, 23.004], [5.499, 0.831, 21.128], [3.825, 4.068, 17.143], [4.911, 2.307, 15.069], [9.065, 7.799, 24.816], [6.672, 6.046, 22.812], [4.424, 4.283, 19.125], [2.123, 0.456, 16.043], [6.668, 9.549, 22.806], [1.466, 6.188, 20.64], [0.672, 4.306, 21.024], [3.096, 5.725, 19.605], [5.49, 7.726, 21.087], [6.672, 2.556, 22.81], [0.107, 9.572, 19.223], [9.38, 0.725, 19.608], [1.42, 6.043, 22.812], [2.67, 2.543, 24.398], [6.624, 7.8, 24.765], [6.775, 9.548, 20.685], [5.634, 2.566, 19.139], [7.92, 9.546, 24.39], [4.14, 9.542, 23.004], [0.006, 0.797, 23.29], [7.921, 2.545, 24.394], [4.195, 1.27, 17.512], [7.92, 6.046, 24.397], [2.669, 6.041, 24.399], [0.005, 7.796, 23.291], [3.814, 7.793, 24.822], [4.21, 0.904, 19.474], [3.818, 4.291, 24.824], [9.233, 1.941, 15.745], [5.254, 7.793, 23.294], [0.222, 7.855, 21.205], [4.143, 6.044, 23.011], [3.353, 2.352, 16.119], [1.372, 7.793, 24.767], [0.009, 4.296, 23.294], [3.127, 2.854, 19.713], [1.535, 9.569, 20.632], [9.065, 0.794, 24.815], [9.392, 9.547, 22.998], [8.154, 6.412, 18.945], [3.813, 0.788, 24.817], [1.423, 2.553, 22.81], [3.713, 7.813, 17.321], [8.031, 4.305, 20.673], [2.737, 7.965, 20.606], [4.288, 7.648, 19.343], [5.259, 4.296, 23.298], [5.241, 9.539, 19.272], [1.46, 2.422, 20.673], [2.718, 0.675, 20.846], [4.145, 2.546, 23.01], [1.418, 9.544, 22.808], [9.068, 4.294, 24.818], [5.254, 0.794, 23.292], [0.202, 0.76, 21.227], [9.356, 7.875, 19.555], [1.376, 4.296, 24.772], [5.553, 6.056, 18.995], [9.393, 6.046, 23.008], [5.555, 3.017, 12.763], [6.746, 1.733, 16.823], [9.871, 9.921, 15.48], [2.395, 3.595, 14.483], [5.469, 4.33, 21.077], [0.363, 2.099, 19.07], [9.583, 4.295, 18.464], [2.587, 9.327, 16.826], [5.637, 9.69, 14.422], [9.179, 5.706, 12.81], [2.703, 9.873, 18.604], [5.774, 7.948, 13.805], [0.327, 6.474, 19.079], [5.483, 5.636, 12.845], [3.755, 6.038, 15.31], [10.5, 7.848, 13.869], [8.978, 0.928, 13.361], [1.029, 8.589, 16.932], [2.5, 8.34, 14.8], [8.116, 9.585, 19.062]]}, "structure_after_r2SCAN": {"cell_angstrom": [10.5, 10.5, 30.0], "elements": "O O Si O O Si O Si Si O O O Si O O O O O O O O O O Si O O O O O Si Si O Si Si O O O O Si O O O O Si Si O Si Si Si O O Si Si O Si O O O Si O O O Si O Si O O Si O O O Si O O Hf O O O Hf O Hf O O O O O O Hf O O Hf O O O O O Hf O Hf O Hf O Hf O Hf Hf O Hf Hf Hf O Hf O O Hf O O Hf O Hf O Hf O O O O O O O O Hf Hf O Hf O O O O Hf O Hf O O O Ba Ba Ba O O O Ba W W Ba O O O O Ba O O O O O", "tags": "10111001000001111011110001100110010111100010001010000010110100100001101012122121121112211211112112221122221222212121212211221221111211122221121211111111111111111111", "positions_angstrom": [[7.08, 7.443, 11.509], [4.267, 9.809, 8.784], [1.311, 0.592, 11.696], [7.736, 3.422, 13.86], [10.306, 0.813, 11.086], [1.011, 0.326, 6.737], [6.202, 9.382, 6.864], [8.797, 0.701, 11.705], [4.406, 6.244, 7.206], [1.91, 1.123, 5.636], [3.037, 5.492, 7.596], [6.726, 3.792, 5.176], [10.164, 8.204, 6.624], [0.886, 6.227, 10.118], [8.988, 4.28, 10.836], [1.304, 9.856, 12.713], [5.303, 0.306, 12.828], [7.624, 4.59, 7.594], [2.462, 8.349, 9.881], [4.364, 9.957, 15.496], [1.824, 1.904, 12.488], [2.368, 0.382, 10.476], [8.337, 10.475, 7.854], [10.288, 6.881, 9.166], [7.386, 8.302, 8.903], [1.915, 3.907, 9.352], [8.194, 9.772, 11.156], [5.408, 3.419, 7.458], [9.9, 5.67, 8.16], [1.411, 8.382, 13.451], [5.685, 7.165, 12.322], [10.489, 1.35, 7.442], [3.357, 1.663, 6.162], [1.856, 5.01, 10.521], [8.288, 2.269, 6.523], [10.293, 3.28, 13.578], [3.262, 5.822, 10.623], [1.444, 4.425, 11.96], [7.948, 8.32, 10.447], [9.252, 4.658, 5.672], [2.946, 2.609, 7.443], [0.332, 9.541, 6.011], [7.109, 10.231, 15.015], [2.288, 4.052, 7.772], [7.985, 3.82, 6.204], [8.599, 2.178, 9.158], [8.07, 3.137, 10.326], [4.647, 9.438, 7.243], [2.721, 9.844, 9.296], [0.233, 6.815, 5.989], [1.908, 10.267, 7.961], [6.268, 4.406, 8.447], [8.918, 1.454, 7.761], [4.84, 5.424, 5.84], [1.357, 3.304, 13.161], [10.433, 8.205, 8.238], [2.157, 7.383, 12.368], [6.56, 3.746, 9.887], [7.622, 9.087, 7.518], [9.284, 7.406, 10.348], [4.16, 0.255, 6.39], [5.475, 5.844, 8.414], [8.964, 2.454, 14.167], [4.175, 7.852, 6.996], [10.364, 5.351, 6.628], [8.543, 8.26, 6.465], [1.026, 4.237, 6.771], [3.081, 7.393, 11.049], [4.567, 7.906, 11.409], [4.233, 2.712, 5.246], [7.727, 1.894, 11.362], [5.255, 3.833, 5.861], [7.846, 8.068, 20.822], [6.448, 1.016, 24.544], [6.814, 2.813, 20.467], [6.451, 4.515, 24.554], [1.196, 1.014, 24.545], [7.849, 0.974, 20.851], [2.492, 9.756, 24.176], [8.01, 2.408, 18.744], [6.782, 6.246, 20.376], [9.218, 2.764, 22.785], [5.341, 1.051, 20.928], [3.742, 4.176, 16.943], [4.801, 2.346, 14.885], [8.889, 8.016, 24.597], [6.496, 6.262, 22.593], [4.268, 4.479, 18.946], [1.971, 0.582, 15.858], [6.492, 9.766, 22.587], [1.298, 6.403, 20.416], [0.507, 4.519, 20.779], [2.918, 5.936, 19.354], [5.328, 7.924, 20.873], [6.497, 2.772, 22.591], [-0.048, 9.785, 18.971], [9.226, 0.943, 19.384], [1.244, 6.26, 22.593], [2.494, 2.76, 24.178], [6.448, 8.017, 24.546], [6.628, 9.768, 20.475], [5.464, 2.751, 18.939], [7.744, 9.762, 24.171], [3.964, 9.758, 22.785], [-0.17, 1.014, 23.071], [7.745, 2.762, 24.175], [4.059, 1.361, 17.334], [7.745, 6.262, 24.178], [2.493, 6.257, 24.18], [-0.17, 8.012, 23.072], [3.638, 8.01, 24.603], [4.048, 1.11, 19.319], [3.642, 4.508, 24.605], [9.147, 2.01, 15.682], [5.079, 8.01, 23.075], [0.044, 8.071, 20.975], [3.967, 6.26, 22.792], [3.251, 2.455, 15.95], [1.196, 8.009, 24.548], [-0.167, 4.513, 23.075], [2.963, 3.057, 19.51], [1.36, 9.767, 20.425], [8.889, 1.01, 24.596], [9.216, 9.764, 22.779], [7.979, 6.642, 18.713], [3.637, 1.004, 24.598], [1.247, 2.77, 22.592], [3.687, 8.014, 17.119], [7.861, 4.532, 20.459], [2.568, 8.162, 20.426], [4.125, 7.85, 19.175], [5.084, 4.512, 23.079], [5.094, 9.748, 19.094], [1.292, 2.634, 20.46], [2.539, 0.876, 20.641], [3.969, 2.762, 22.791], [1.243, 9.761, 22.589], [8.892, 4.511, 24.599], [5.078, 1.01, 23.073], [0.028, 0.967, 20.997], [9.188, 8.091, 19.334], [1.2, 4.512, 24.553], [5.386, 6.255, 18.786], [9.217, 6.263, 22.789], [5.467, 3.055, 12.636], [6.598, 1.803, 16.716], [9.742, 9.989, 15.496], [2.28, 3.689, 14.403], [5.301, 4.539, 20.855], [0.214, 2.305, 18.85], [9.422, 4.514, 18.275], [2.509, 9.478, 16.657], [5.577, 9.826, 14.243], [9.103, 5.72, 12.818], [2.57, 10.005, 18.434], [5.749, 8.04, 13.743], [0.165, 6.7, 18.856], [5.476, 5.689, 12.819], [3.721, 6.152, 15.234], [10.436, 7.879, 13.794], [8.988, 0.96, 13.306], [0.985, 8.669, 16.772], [2.45, 8.457, 14.683], [7.95, 9.814, 18.812]]}, "run_times": ["melt and quench of 2 cells with the learned potential PET-MAD, 64 runs (164 atoms): 1,806 to 5,911 s each on 4 vCPUs (AMD EPYC, Intel Xeon).", "r²SCAN relaxation, 127 runs (164 atoms): 127 to 850 s each on 16 vCPUs (AMD EPYC, Intel Xeon).", "HSE06 single point, 4 runs (164 atoms): 457 to 719 s each on 16 vCPUs (AMD EPYC)."]}